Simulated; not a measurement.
{"formula": "BaLa5In3", "space_group": "P-62m", "property": "orbital make-up of the electronic states", "method": {"name": "r²SCAN, with Löwdin's projections of the states", "program": "our DFT code", "known_error": "In our tests on 61 crystals, our DFT code and VASP agreed within 0.05 eV on a centre and 1 point on a share nine times in ten, but another choice of orbitals often changes a share by 10 to 60% of itself, and typically moves a centre by 0.1 eV, or by 0.3 for an early metal's d and 0.7 for a metal's p."}, "notes": ["Our DFT code projects the states on free atoms' orbitals, made orthogonal by Löwdin's method, and our own script averages over energy, so counts and shares are approximate.", "A shell's centre is the mean energy of the middle 80% of its filled states, over all its element's atoms, and its marks are the means around their 10% and 90% points. Its count includes its share of the bonds, so a formally empty shell has one too.", "Energies are from the Fermi level, and states are counted down to −12 eV, or −17 for Ba 5p, La 5d, In 5s and In 5p. A shell may have gaps between its marks, so its centre is a mean and needn't be a level. Weight in a distant band can pull a mark far out, and the centre too.", "Densities of states are of both spins, and are converged to about 5%, except beside narrow peaks and in dips. Those at the Fermi level are averaged over about 0.1 eV, so beside a steep edge they take in its tail.", "The rest of the states lies in shells that aren't named, such as most elements' outer s, or in no orbital, as between the atoms. Most metals' empty p shells aren't projected on, so their neighbours' counts and shares take in part of that weight.", "The empty d shell of Ba is projected on for the shares, and not for the counts.", "The d shells of Ba and La are wide enough to take in part of the neighbours' states, so their weight in the filled states and at the Fermi level can be too high.", "The f shell of La is empty in the free atom, so its count is mixed in from other states, and its weight in the filled states and at the Fermi level depends much on the projection.", "These states are calculated without spin–orbit coupling, which would split Ba 5p and In 5p."], "caution": "The crystal's structure or ground state is in some doubt; see the notes after the results.", "structure": {"cell": {"a": 9.929, "c": 7.222}, "sites": [["Ba", "2e", 0, 0, 0.249], ["La", "3f", 0.3432, 0, 0], ["La", "3g", 0.6735, 0, 0.5], ["La", "4h", "1/3", "2/3", 0.2728], ["In", "3f", 0.6674, 0, 0], ["In", "3g", 0.345, 0, 0.5]], "relaxed_in": "r²SCAN", "starting_structure": "a calculated one from the Alexandria database"}, "values": {"filled_shells": {"Ba 5p": {"electrons_per_atom": 5.8, "centre_eV": -14.21, "lower_mark_eV": -14.8, "upper_mark_eV": -13.8}, "La 5d": {"electrons_per_atom": 2.2, "centre_eV": -1.21, "lower_mark_eV": -4.1, "upper_mark_eV": -0.3}, "La 4f": {"electrons_per_atom": 0.1, "centre_eV": -0.75, "lower_mark_eV": -2.4, "upper_mark_eV": -0.2}, "In 5s": {"electrons_per_atom": 1.2, "centre_eV": -5.1, "lower_mark_eV": -5.5, "upper_mark_eV": -4.4}, "In 5p": {"electrons_per_atom": 2.4, "centre_eV": -1.12, "lower_mark_eV": -2.0, "upper_mark_eV": -0.3}}, "states_at_the_fermi_level_per_eV_per_atom": 0.65, "mean_states_per_eV_per_atom_in_ranges_from_the_fermi_level": {"−1.5 to 0 eV": 1.07, "−0.3 to 0 eV": 0.73, "0 to 0.3 eV": 0.77, "0 to 1.5 eV": 1.21}, "shares_at_the_fermi_level_percent": {"La 5d": 60, "In 5p": 20, "Ba 5d": 7, "La 4f": 7, "In 5s": 1, "the rest": 5}, "states_at_the_fermi_level_per_eV_per_atom_of_its_element": {"Ba 5d": 0.44, "La 5d": 0.7, "La 4f": 0.079, "In 5s": 0.016, "In 5p": 0.39}}, "ground_state": {"method": "r²SCAN", "program": "our DFT code", "energy_above_hull_meV_per_atom": 25, "magnetic_order": "ferromagnetic"}, "notes_on_the_results": {"notes": ["Within 1.5 eV of the Fermi level the density of states, per eV and atom and averaged over about 0.1 eV, is highest (2.33) at the upper end of that range. Within 1.5 eV of the Fermi level it is lowest (0.63) at −0.05 eV.", "The remaining notes are on the crystal's structure and ground state.", "The crystal's relaxation began in space group P6_3/mcm with 18 atoms in the primitive cell, and didn't keep that symmetry.", "DFT often gives a metal weak moments that the real one lacks, so this one's may not be real."]}, "run_times": {"this_property": ["Our DFT code, r²SCAN single point with density of states, 2 runs (36 atoms, 48 k-points, 320-point k-mesh for the density of states, spin-polarised): 12 to 23 min each on 16 vCPUs.", "Of these, the runs added for the analysis of the shells (methods run: r²SCAN) used 3.1 vCPU-hours.", "Of these, the runs added for the analysis of the Fermi level (methods run: r²SCAN) used 6.2 vCPU-hours.", "A calculation may also rest on runs that weren't added for it."]}}